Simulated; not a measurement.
{"formula": "Ba2CaAuO6", "space_group": "Fm-3m", "property": "magnetic ground state among collinear orders", "method": {"name": "r²SCAN", "program": "dft", "known_error": "On oxides and halides that come out as metals without a U in our tests, it told rightly whether a magnet has a net moment or is an antiferromagnet in 25 of 44, and gave moments to 32 of 38 that have no magnetic order. Its competing phases and elements may have used any of our builds. Put on one zero, their energies agreed within 0.13 meV per atom in nine of ten, but about one magnetic run in fifty ended in another state."}, "notes": ["The moments are spins alone, and a site's is that within a sphere whose radius is about 0.4 of its atom's shortest bond.", "The values with spin–orbit coupling rest on a further run, with no atom moved and the spins started along c. All the others leave it out.", "Without a U, r²SCAN can turn an insulating oxide or halide with moments into a metal.", "r²SCAN can give a metal moments that are too large, or that the real one lacks, and can choose the wrong order."], "caution": "Some of these results are doubtful; see the notes after them.", "structure": {"cell": {"a": 8.414}, "sites": [["Ba", "8c", 0.25, 0.25, 0.25], ["Ca", "4a", 0, 0, 0], ["Au", "4b", 0.5, 0.5, 0.5], ["O", "24e", 0.2656, 0, 0]], "relaxed_in": "r²SCAN", "starting_structure": "a calculated one from the Alexandria database"}, "values": {"magnetic_order": "ferromagnetic", "kind_of_order_is_decided_in_this_method": true, "net_moment_μB_per_formula_unit": 1.0, "magnetisation_T": 0.078, "site_moments_μB": {"Au": 0.14, "O": 0.13}, "spin_polarisation_at_fermi_level_percent": -100, "whole_band_gap_of_the_insulating_spin_eV": 2.63, "with_spin_orbit": {"net_spin_moment_μB_per_formula_unit": 0.82}, "without_it_on_the_same_k_points": {"net_spin_moment_μB_per_formula_unit": 1.0}, "list_of_orders": [{"order": "parallel spins", "energy_meV_per_magnetic_atom": 0}, {"order": "no moments", "energy_meV_per_magnetic_atom": 56}]}, "ground_state": {"method": "r²SCAN", "program": "dft", "energy_above_hull_meV_per_atom": 75}, "notes_on_the_results": {"notes": ["By their coarse meshes of k-points, the list's energies can be several meV off.", "The polarisation is averaged over about 0.1 eV, and is negative since it favours the minority spin.", "This is the lowest state found from four collinear starts. The list's distances and energies, per Au, are from rougher runs with fewer k-points, on the structure relaxed from parallel spins. With the full k-points, and relaxed only where that promised a gain, the best other state lies 58 meV per Au higher.", "It is a half-metal, with its gap in the majority spin."]}}